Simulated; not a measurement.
{"formula": "Ag2MnSnCl6", "space_group": "R-3", "property": "refractive index and optical absorption", "method": {"name": "r²SCAN+U+rVV10 by independent particles, moved to HSE06's gap, without excitons, local fields, phonons or spin–orbit coupling", "program": "dft", "known_error": "We have no test on magnets, and in our tests on 54 other crystals with direct gaps over 1.2 eV, it missed the refractive index measured below the gap by 3% on average."}, "notes": ["In a magnet one shift for all transitions is crude, and those within an ion's own shell, which colour many such crystals, are missing.", "The onsets share the error of HSE06's gap. We have no test on such magnets, and in our tests on 44 magnetic insulators of 3d metals HSE06 missed the measured gap by 0.7 eV on average.", "The remaining notes are on the crystal's structure and ground state.", "In our tests on five chlorides and bromides, the gap in r²SCAN with a U was up to 1.5 eV too narrow.", "r²SCAN+U+rVV10 can choose the wrong magnetic order, or give one to a crystal that really has none."], "caution": "Some of these results are doubtful; see the notes after them.", "values": {"refractive_index_at_long_wavelengths": 2.02, "electronic_permittivity": 4.1, "refractive_index_at_589_nm": 2.1, "refractive_index_at_589_nm_by_polarisation": {"across c": 2.09, "along c": 2.11}, "birefringence_at_long_wavelengths": 0.009, "birefringence_at_589_nm": 0.013, "abbe_number": 19, "onset_of_direct_absorption_at_1_per_μm_eV": 4.12, "onset_above_band_gap_eV": 0.3, "onset_of_direct_absorption_at_10_per_μm_eV": 4.23, "direct_absorption_at_589_nm_per_μm": 0, "efficiency_of_an_ideal_solar_cell_0.5_μm_thick_by_direct_absorption_percent": 0.0}, "structure": {"cell": {"a": 6.728, "c": 19.02}, "sites": [["Ag", "6c", 0, 0, 0.3138], ["Mn", "3a", 0, 0, 0], ["Sn", "3b", 0, 0, 0.5], ["Cl", "18f", 0.0152, 0.3164, 0.0768]], "relaxed_in": "r²SCAN+U+rVV10 (U = 1.7 eV on Mn)", "starting_structure": "a calculated one from the Alexandria database"}, "ground_state": {"method": "r²SCAN+U+rVV10", "program": "dft", "energy_above_hull_meV_per_atom": 45, "magnetic_order": "antiferromagnetic"}, "notes_on_the_results": {"notes": ["Every transition is moved up by 0.66 eV, which makes the least direct gap 3.89 eV, as in HSE06. The band gap in HSE06 is 3.82 eV, and without phonons nothing is absorbed between the two.", "The transition across r²SCAN+U+rVV10's least direct gap is forbidden or nearly so: its Kane energy 2|p|²/m is under 0.01 eV. The first transition at that point whose mean Kane energy is 1 eV or more lies 0.49 eV higher.", "The polarisations' onsets lie close together: their spread, from where one reaches 1 per μm to where all do, is 0.04 eV.", "Up to 11 eV, the mean ε₂, smoothed by 0.1 eV, has peaks of 4.0 at 4.5 eV, 4.3 at 5.1 eV and 4.4 at 8.4 eV.", "The order of its spins splits polarisations that the given structure makes alike, so the spread of the onsets is unsure, and the birefringence may owe something to that order.", "The remaining notes are on the crystal's structure and ground state.", "The crystal's relaxation moved far from the starting structure.", "The crystal's relaxation began in space group R3 with 10 atoms in the primitive cell, and ended within 0.03 Å of the higher symmetry of space group R-3."]}, "run_times": {"this_property": ["HSE06 single point with band energies (20 atoms, 12 k-points, bands at 9 k-points, spin-polarised): 1.7 min on 16 vCPUs (AMD EPYC).", "r²SCAN+U+rVV10 single point with independent-particle optics (20 atoms, 100 k-points, 210 bands, k·p interpolation between the k-points, spin-polarised): 7.8 min on 16 vCPUs (Intel Xeon).", "r²SCAN+U+rVV10 single point with independent-particle optics (20 atoms, 100 k-points, 1 k-point for the optics, 50 empty bands, spin-polarised): 3.9 min on 16 vCPUs (Intel Xeon).", "Together these used 3.6 vCPU-hours."]}}